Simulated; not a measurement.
{"material": "amorphous TiO₂", "defect": "interstitial K", "method": "These results are calculated by density functional theory, in the hybrid HSE06 unless a key names another functional. The film is modelled by 6 periodic cells, with no surface, which were chosen from 8 for a low energy and a wide gap. First the learned potential PET-MAD-S 1.6 quenched them from the melt at about 50 K/ps, with springs to keep hot anions from pairing. r²SCAN then aged each by keeping whichever of over 100 local disturbances lowered it, and r²SCAN+rVV10 relaxed it to zero stress. Plain r²SCAN then relaxed its atoms once more. Each site is a random hollow of a cell. The film only relaxes about the defect, and isn't melted or annealed with it, so an impurity that was there during growth may be bonded otherwise. The search can move the defect by a bond or more, and to another place at each charge. Our plane-wave PAW DFT code relaxed each charge at fixed volume and spin, first in r²SCAN (500 eV) from distorted starts and from the neighbouring charges' structures, and then in HSE06 (450 eV) from the best of those, at Γ. Spin–orbit coupling and zero-point motion are left out. Charged cells have Kumagai and Oba's correction, and vertical levels that of Gake et al., both in our own code, with the film's dielectric constants from perturbation theory in r²SCAN, at Γ in one to three of its cells.", "known_error": "In our tests, mostly on vacancies, H and main-group guests in oxides and nitrides, a site's thermodynamic level in HSE06 moved by 0.05 eV in VASP at the same structures (root mean square), by 0.2 in a cell four times as large, and by 0.2 with 60% more starts, which moved a mean of six sites by 0.1. Most hardly moved, and a few by 1 eV or more. Those starts moved HSE06's vertical levels by 0.4 eV, and formation energies in both HSE06 and r²SCAN by 0.2, apart from two sites in Si₃N₄. Where we compared them, HSE06's gaps of such cells lay from about 1.5 eV under measured ones (SiO₂ and AlN) to about 1 over (Nb₂O₅), so whether a level near an edge is in a real film's gap isn't settled.", "check_against_measurements": "In HSE06, eleven vertical levels in amorphous oxides were 0.9 eV from measured absorption, photoemission and detrapping energies (root mean square), which misses our bar of 0.6, though an absorption also has the attraction that these leave out. The error in a change was 1.2 eV, against 2.1 for predicting none. HSE06's thermodynamic levels in two silicate glasses failed against redox potentials in melts: under 80% of pairs were in order, and changes were worse than predicting none. A melt compensates each charge and these cells don't, and the errors follow the defect's charge, by about 1 eV for each unit.", "definitions": "A level is the Fermi level at which two relaxed charges are equal in energy, whatever barrier lies between them. A vertical level keeps the atoms of its first charge, and has no attraction between electron and hole. Each method's edges are its own highest filled and lowest empty levels of the same cell with nothing added. They can be tail states, and they and the film's own traps can lie on the miscoordinated atoms that a fast quench leaves. U is the level at which a charge gains an electron less that at which it loses one. It is given only at sites where every carrier is on or beside the defect, and the spin on the K changes in both steps with no bond between anions made or broken, so its mean needn't be the difference of the mean levels. A carrier counts as spread if under about half of it lies in a sphere of 15 atoms' volume. So small a cell can't hold a shallow, hydrogen-like state. A state with no unpaired electron is spin-restricted. Each method has its own state of each charge, which is the lowest that it found, except that one with a spread carrier has to be 0.7 eV lower to count, and one with a carrier trapped elsewhere 0.5 eV. Charges that weren't tried can be lower, as the film itself can trap further carriers. A bond is any contact within 0.45 Å of the covalent radii's sum that no third atom bridges at over 80°. Formation energies have the Fermi level at the method's own valence edge, and exchange atoms with bcc K. They leave out what the glass itself gained, where undoing the defect shows a gain. If the K held all the change, its formal valence would be the charge. An atom's spin or share is that in its Voronoi cell.", "charges_tried": ["+1", "0"], "site": "1 of 6", "place_angstrom": [0.18, 1.44, 5.92], "the_host_cells_atoms_by_number_of_bonds_in_r2scan": {"O": {"2": 14, "3": 55, "4": 3}, "Ti": {"4": 1, "5": 11, "6": 22, "7": 2}}, "structure_before_relaxing_made_from_the_r2scan_host": {"lattice_angstrom": [[10.664, 0.099, 0.021], [0.099, 10.546, 0.112], [0.021, 0.118, 11.075]], "positions_angstrom": {"O1": [8.8, 3.4, 10.56], "O2": [9.72, 7.33, 10.16], "O3": [4.75, 6.49, 8.78], "O4": [3.1, 1.81, 10.62], "O5": [5.94, 9.86, 2.09], "O6": [5.13, 2.06, 8.07], "O7": [6.82, 10.5, 8.27], "O8": [3.29, 4.92, 2.75], "O9": [7.16, 10.32, 5.16], "O10": [10.29, 5.09, 1.02], "O11": [1.79, 2.48, 8.04], "O12": [2.86, 7.14, 7.31], "O13": [4.77, 0.85, 5.67], "O14": [10.26, 10.37, 5.11], "O15": [7.7, 7.9, 4.35], "O16": [4.46, 7.49, 2.28], "O17": [3.17, 9.18, 0.49], "O18": [6.52, 1.99, 11.0], "O19": [8.03, 10.03, 11.21], "O20": [10.56, 7.24, 7.83], "O21": [1.97, 7.42, 9.89], "O22": [2.68, 9.36, 2.98], "O23": [3.44, 0.05, 8.22], "O24": [3.84, 6.53, 4.94], "O25": [1.55, 10.35, 9.68], "O26": [4.18, 1.03, 3.21], "O27": [5.15, 9.0, 4.48], "O28": [8.65, 10.0, 3.05], "O29": [1.54, 6.83, 1.8], "O30": [9.84, 3.79, 7.91], "O31": [1.67, 1.27, 3.7], "O32": [7.6, 3.96, 4.65], "O33": [9.68, 2.14, 3.57], "O34": [9.09, 7.87, 1.73], "O35": [2.23, 4.7, 11.14], "O36": [9.08, 6.11, 3.54], "O37": [8.79, 5.57, 6.03], "O38": [9.51, 9.46, 8.94], "O39": [1.17, 9.17, 7.6], "O40": [0.3, 9.16, 2.86], "O41": [4.83, 3.27, 4.34], "O42": [8.1, 3.45, 1.87], "O43": [4.47, 4.78, 6.66], "O44": [0.3, 9.07, 0.34], "O45": [8.47, 1.62, 6.17], "O46": [6.2, 7.94, 11.08], "O47": [2.41, 3.32, 5.16], "O48": [3.74, 4.14, 9.2], "O49": [6.92, 1.63, 3.42], "O50": [5.19, 10.28, 10.47], "O51": [0.47, 2.68, 10.43], "O52": [5.61, 3.86, 1.54], "O53": [7.49, 5.64, 0.33], "O54": [6.21, 4.44, 9.73], "O55": [10.56, 7.53, 4.98], "O56": [2.18, 8.62, 5.2], "O57": [6.32, 6.72, 5.97], "O58": [9.71, 1.13, 1.04], "O59": [5.24, 8.75, 7.02], "O60": [1.5, 4.92, 8.7], "O61": [6.12, 5.5, 3.34], "O62": [4.41, 6.05, 11.19], "O63": [0.78, 4.79, 3.56], "O64": [0.85, 3.05, 1.94], "O65": [8.29, 8.88, 6.92], "O66": [8.31, 1.38, 9.09], "O67": [10.45, 3.67, 5.52], "O68": [1.2, 5.61, 6.14], "O69": [10.38, 1.09, 7.86], "O70": [7.39, 6.85, 8.74], "O71": [2.15, 0.57, 5.9], "O72": [7.06, 3.81, 7.34], "Ti73": [9.82, 2.92, 1.1], "Ti74": [3.1, 5.91, 9.79], "Ti75": [6.64, 3.42, 3.13], "Ti76": [5.33, 3.8, 8.12], "Ti77": [3.32, 10.65, 10.24], "Ti78": [4.73, 5.55, 1.94], "Ti79": [8.93, 7.76, 8.34], "Ti80": [7.44, 5.97, 4.61], "Ti81": [0.98, 4.05, 7.27], "Ti82": [3.41, 1.68, 4.71], "Ti83": [3.72, 8.1, 3.95], "Ti84": [9.38, 8.11, 3.58], "Ti85": [5.81, 10.7, 3.7], "Ti86": [1.64, 8.59, 1.57], "Ti87": [0.62, 2.85, 3.87], "Ti88": [0.65, 8.61, 9.5], "Ti89": [4.6, 6.89, 6.95], "Ti90": [1.29, 10.05, 4.34], "Ti91": [9.83, 2.5, 9.2], "Ti92": [6.24, 6.41, 10.04], "Ti93": [1.54, 0.41, 7.6], "Ti94": [1.39, 4.95, 1.73], "Ti95": [1.28, 7.54, 6.52], "Ti96": [9.12, 6.42, 0.58], "Ti97": [3.77, 4.58, 4.9], "Ti98": [5.05, 0.29, 7.38], "Ti99": [10.35, 5.62, 4.93], "Ti100": [9.4, 9.91, 1.3], "Ti101": [5.06, 8.83, 0.93], "Ti102": [8.68, 0.77, 4.37], "Ti103": [2.23, 3.2, 9.84], "Ti104": [8.46, 3.6, 6.33], "Ti105": [6.75, 8.65, 5.86], "Ti106": [7.0, 3.58, 0.18], "Ti107": [6.84, 0.49, 10.09], "Ti108": [8.76, 10.77, 7.73], "K109": [0.18, 1.44, 5.92]}}, "gap_in_hse06_ev": 4.27, "gap_in_r2scan_ev": 3.01, "levels": [{"charges": "+1/0", "above_valence_edge_in_hse06_ev": 3.6, "below_conduction_edge_in_hse06_ev": 0.67, "above_valence_edge_in_r2scan_ev": 2.93, "notes_on_hse06": ["Here a carrier lies mainly on the film's atoms beyond the defect's first neighbours at charge 0, in a trap that the film has anyway or that the defect made."]}], "states_in_hse06": [{"charge": "+1", "unpaired_electrons": 0, "lowest_of_the_charges_tried_at_fermi_levels": "below 3.60 eV", "formation_energy_in_r2scan_ev": -1.15, "correction_included_in_hse06_ev": 0.25, "bonds_of_the_added_K": "O at 2.31, O at 2.35, O at 2.47, O at 2.48, O at 2.49, O at 2.58, O at 2.70, O at 2.80, O at 2.95, O at 3.08 Å", "unpaired_electrons_tried_in_either_method": [0], "starts": {"HSE06": 1, "r²SCAN": 6}, "largest_force_ev_per_angstrom": 0.021, "relaxed_positions_of_atoms_that_moved_over_0.15_angstrom": {"O6": [4.9, 2.18, 7.95], "O7": [6.65, 10.64, 8.28], "O9": [7.26, 10.25, 5.05], "O11": [1.66, 2.61, 8.14], "O13": [5.11, 0.92, 5.55], "O14": [10.22, 10.21, 4.93], "O17": [3.27, 9.06, 0.52], "O20": [10.61, 7.42, 7.81], "O22": [2.63, 9.22, 2.86], "O23": [3.6, -0.1, 8.52], "O25": [1.66, 10.31, 9.82], "O31": [1.68, 1.12, 3.98], "O40": [0.27, 9.07, 2.65], "O44": [0.25, 8.98, 0.23], "O50": [5.25, 10.32, 10.69], "O56": [2.19, 8.77, 5.18], "O60": [1.37, 5.05, 8.9], "O69": [10.36, 0.99, 8.21], "O71": [2.82, 0.8, 6.4], "Ti77": [3.43, 10.65, 10.45], "Ti81": [0.89, 4.26, 7.48], "Ti82": [3.54, 1.68, 4.8], "Ti86": [1.65, 8.48, 1.39], "Ti90": [1.25, 9.88, 4.05], "Ti93": [1.83, 0.34, 7.93], "Ti98": [4.94, 0.44, 7.29], "Ti102": [8.65, 0.64, 4.24], "K109": [0.36, 1.49, 6.06]}}, {"charge": "0", "unpaired_electrons": 1, "carriers": "some trapped elsewhere in the film", "lowest_of_the_charges_tried_at_fermi_levels": "above 3.60 eV", "formation_energy_in_r2scan_ev": 1.78, "bonds_of_the_added_K": "O at 2.31, O at 2.36, O at 2.48, O at 2.48, O at 2.50, O at 2.60, O at 2.69, O at 2.79, O at 2.95, O at 3.12 Å", "atoms_with_most_spin": [{"atom": "Ti88", "spin": 0.81, "from_the_added_atom_angstrom": 4.7, "bonds": "O at 2.00, O at 2.02, O at 2.06, O at 2.12, O at 2.18, O at 2.23, O at 2.24 Å"}], "unpaired_electrons_tried_in_either_method": [1], "starts": {"HSE06": 2, "r²SCAN": 11}, "largest_force_ev_per_angstrom": 0.02, "relaxed_positions_of_atoms_that_moved_over_0.15_angstrom": {"O6": [4.9, 2.18, 7.95], "O7": [6.64, 10.65, 8.27], "O9": [7.24, 10.25, 5.04], "O11": [1.63, 2.63, 8.14], "O13": [5.12, 0.93, 5.54], "O14": [10.22, 10.19, 4.93], "O20": [10.54, 7.4, 7.72], "O21": [2.08, 7.43, 10.11], "O22": [2.61, 9.21, 2.86], "O23": [3.6, -0.11, 8.53], "O25": [1.67, 10.44, 9.85], "O31": [1.67, 1.11, 3.99], "O33": [9.8, 2.06, 3.63], "O38": [9.31, 9.45, 8.98], "O40": [0.26, 9.06, 2.65], "O47": [2.43, 3.3, 5.01], "O50": [5.26, 10.33, 10.69], "O56": [2.19, 8.77, 5.19], "O60": [1.38, 5.09, 8.89], "O65": [8.14, 8.94, 6.96], "O66": [8.2, 1.49, 9.09], "O69": [10.33, 0.99, 8.21], "O71": [2.86, 0.82, 6.42], "Ti74": [3.09, 6.0, 9.92], "Ti76": [5.21, 3.9, 8.1], "Ti77": [3.44, 10.71, 10.47], "Ti81": [0.87, 4.27, 7.49], "Ti82": [3.53, 1.68, 4.81], "Ti86": [1.65, 8.47, 1.34], "Ti90": [1.24, 9.86, 4.05], "Ti93": [1.81, 0.33, 7.98], "Ti98": [4.9, 0.47, 7.28], "Ti102": [8.65, 0.64, 4.25], "Ti108": [8.61, 10.81, 7.82], "K109": [0.37, 1.47, 6.07]}}]}